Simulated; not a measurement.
{"title": "A matched pair for the selective deposition of HfO₂: HfCl₄, with nPrCOOH as the inhibitor, on W(110) and on SiO₂", "precursor": "HfCl₄ [hafnium tetrachloride]", "inhibitor": "nPrCOOH [butanoic acid]", "co-reactant": "H₂O [water]", "series": ["Selective deposition: HfCl₄ [hafnium tetrachloride], after each inhibitor, on two surfaces. The first is bare W(110), and the second is amorphous SiO₂ with 4.1 OH per nm²"], "method": "Plane-wave PAW DFT, on periodic slabs. Learned potentials quenched any glass and proposed the poses and paths, and r²SCAN+rVV10 refined the lowest, so it gives the structures, bond lengths and charges. The other functionals' energies are single points on those structures, with hybrids only where the slab has a gap. A lower pose or path may exist, and only a few sorts of first reaction were searched. On a layer those were up to three sorts at what is left of the surface, and one attack on the inhibitor.", "known_errors": "Such calculations failed our test of whether they predict a measured selectivity. A kinetic rule, which we fixed beforehand, turned their energies into a call of growth on one surface, on the other, or with no selectivity. It was right for 22 of 50 published cases (44%), where always saying “no selectivity” is right for 25. Of the 25 selective cases it got 6 and had 3 backwards, and it called 9 of the other 25 selective. Where all the functionals agreed it was right for 19 of 38. On 24 further cases it got 11, as does that same guess. This tests the slabs, the energies and that rule together, and says nothing of any one energy's accuracy. The simpler comparisons of rates that are given here weren't tested themselves, and neither they nor the methods' agreement should be read as a forecast of whether or where a film grows. Each surface is one small, ideal patch, which is taken to stay as it is. A rate is that of the most reactive site that was found, however scarce, so a face with few such sites can seem as reactive as one with many. Steps, grain boundaries, dirt, later reactions, the precursor's decomposition in the gas and the growth of nuclei are left out, so a ratio of first steps' rates isn't a film's selectivity. This method's transition states missed our check against measurements: r²SCAN+rVV10 put 18 of 19, mostly of small molecules on silicon and metals, lower against the gas than experiments do, and was off by 0.38 eV on average (76% of their mean size, or 3.7 decades in a rate at 250 °C), and rev-vdW-DF2 by 0.30 eV (59%). A second check judged r²SCAN+rVV10's mean errors by pass marks that we fixed beforehand. Its measurements are mostly of small molecules, and its desorptions mostly of weakly bound ones, near 200 K. The 55 free-energy barriers to desorption from metals were 22% off, mostly too high, which passes, but is no better than guessing one value for all (rev-vdW-DF2 was 30% off, mostly too low, and misses). Without Au and Ag r²SCAN+rVV10's error is 32%, which would miss. The 31 on bare oxides and graphite were 18% off, which passes (rev-vdW-DF2 was 29% off, and misses). The 20 prefactors of desorption were 1.5 decades off, mostly too high, which only just passes, but is no better than guessing one value for all. The 16 free-energy barriers to a first reaction on metals were 26% off, mostly too low, which misses (rev-vdW-DF2 was 26% off, mostly too low, and misses). The 14 free-energy barriers to a layer's decomposition on metals were 51% off, mostly too high, which misses, and is no better than guessing one value for all (rev-vdW-DF2 was 50% off, and misses). The worst was four times too high, in a perfect layer that left its fragments no free site, and 3 more layers gave no value. The 10 chances that a precursor reacts at a collision were 4.2 decades off, too high in 8, which misses, and is no better than guessing one value for all (rev-vdW-DF2 was 4.0 decades off, too high in 8, and misses). About half of those references are our estimates from the dose that saturates a face, whereas the calculation is for its best site. The 12 chances that H₂ or CH₄ reacts at a collision with a metal were 1.6 decades off, too high in 12, which passes (rev-vdW-DF2 was 1.0 decades off, too high in 10, and passes). The 43 full layers' densities were 27% off, which misses. On metals the outcome was right for 42 of 43 molecules that react on heating, and 18 of 27 that leave whole, which misses. Another 5 of its slowest cases hadn't ended. No rate was checked for a precursor of Mo, Ru or Hf, on a native oxide, or for any precursor on a layer. The SiO₂ slab isn't in its lowest form. The values here count from the slab as it was prepared, unless they say otherwise.", "definitions": "Energies are electronic ones, in eV, with no zero-point term. A binding energy, a top and a reaction energy count from the surface and the molecule apart, and are negative where they lie lower. A reaction's top is its highest saddle, or what stands in for one, and its products may lie higher still. Its barrier is that top above the whole molecule's bound state, as it's given. No barrier was searched between that state and the gas or a path's start, so the desorption barrier is taken as the binding's size. A reaction's values are those of the site where its path was followed, and its product may lie lower at another. A table of the fastest reaction's rates takes each method's own fastest at each temperature. But on a layer each reaction's way in from the gas was followed too, and gives the top where it's the harder step. A layer's loss counts from the intact layer, with any co-reactant apart. It's that of one of the better-held molecules, so a weaker one may go sooner, and the last ones later. A method that has no value for it is given r²SCAN+rVV10's in the fates. Those and the uptakes are a freshly dosed layer's, before any co-reactant. A star marks what is bound to the surface, and ·H a molecule or ligand that has taken up a hydrogen.", "rates": {"about": "Rates are by transition-state theory, from each named method's energies on r²SCAN+rVV10's structures, with a value for each temperature. The spread is the range of the methods' logarithms. rev-vdW-DF2 and optB88-vdW are close kin, so their agreement shows little. Gases are ideal, with their translation, rigid rotation, symmetry number and spin. Calculated vibrations are r²SCAN+rVV10's harmonic ones, of the whole molecule and of the surface's light atoms that it engages. A small imaginary one counts as real, and any under 50 cm⁻¹ is raised to that. Vibrations from the clean face are r²SCAN+rVV10's harmonic ones for the same sort of state without the inhibitor, so they leave out any entropy that crowding takes. Estimated vibrations come from a rule of ours, which turns a gas's rigid motions into soft vibrations and is fitted to calculated ones, so their prefactors are only typical ones. On 919 calculated states, most of them outside that fit, it misses the free energy's thermal part by 12% on average (about 13-fold in a rate at 280 °C), and by far more with bulky ligands, so it's shifted to match a like calculated state where there is one. Every site is taken to cover 0.2 nm², to match the calculated one, to ignore its neighbours and to trap each molecule that strikes it while it's empty. Desorption follows from that by detailed balance. “At once” marks a constant over kT/h, about 10¹³ s⁻¹, where this theory fails and no spread is given. A reaction's rate is how fast an unreacted site is converted for good, if that were its only reaction. A product can fall back until its by-product leaves, or until a further step uses it up, which is assumed to take a second. Only the time that a site spends unreacted is counted, so a rate can exceed that step's. A layer's group that leaves as a molecule counts as lost only once it's in the gas. An H atom that splits off an arriving molecule on a metal is assumed not to return. The rate includes the wait for a molecule, so it can't exceed the collisions, and methods that all reach that limit may still differ on the barrier. Tunnelling, other conformers and a weakly bound molecule's free gliding are left out, so the spread isn't the whole error. These are single steps on an ideal face, and not rates of growth.", "celsius": [150, 250, 350], "pressures_Pa": {"precursor": 10, "inhibitor": 100, "co-reactant": 100}}, "surfaces": {"W(110)": {"is": "bare W(110)", "work_function_eV": {"r²SCAN+rVV10": 4.99}}, "SiO₂": {"is": "amorphous SiO₂ with 4.1 OH per nm²", "note": "This is one patch of 1.5 nm² of one glass, whose sites differ from each other and from other patches'. It has strained small rings, and hollows about 5 Å deep.", "slab's_band_edges_from_the_vacuum_eV": {"r²SCAN+rVV10": {"highest_filled": -8.15, "lowest_empty": -1.93}, "HSE06-D3(BJ)": {"highest_filled": -9.09, "lowest_empty": -1.75}}}}, "precursor_on_the_clean_surfaces": {"W(110)": {"cell": "1.13 nm², 64 atoms before the gas, 3×3 k-points and 510 eV", "whole_molecule": {"held_by": "4 bonds between its Hf and the face's W and 3 bonds between its Cl and the face's W", "shortest_distances_Å": {"its Hf to the face's W": 2.76, "its Cl to the face's W": 2.51}, "its_most_stretched_bond": "Hf–Cl, by 10%", "bader_charge_of_the_bound_molecule_e": -0.65, "binding_energy_eV": {"r²SCAN+rVV10": -3.09, "rev-vdW-DF2": -2.74, "optB88-vdW": -2.7, "spread": "0.39 eV (13%)"}, "vibrations": "calculated", "desorption": {"log10_prefactor_per_second_at_250_C": 17.4, "log10_rate_constant_per_second": {"r²SCAN+rVV10": [-18.1, -11.3, -6.7], "rev-vdW-DF2": [-14.0, -8.0, -3.9], "optB88-vdW": [-13.5, -7.6, -3.6], "spread": [4.6, 3.7, 3.1]}}}, "fastest_reaction_by_r²SCAN+rVV10_at_250_C": {"equation": "HfCl₄ → HfCl₃* + Cl*", "doubts": ["Some of these results are doubtful; see the notes after them."], "sort": "scission of its Hf–Cl bond", "lengths_at_its_top_Å": {"Hf–Cl, parting": 3.27}, "bader_charge_of_the_gas's_atoms_at_its_end_e": -1.16, "reaction_energy_eV": {"rev-vdW-DF2": -2.66, "optB88-vdW": -2.48}, "vibrations": "calculated", "log10_prefactor_per_second_at_250_C": 12.2, "notes_on_the_results": {"doubts": ["By r²SCAN+rVV10 at 250 °C its product mostly falls back, so its rate rests on the assumed further step, and would be higher if that is quicker, as when its parts move apart on the metal or one of them desorbs."]}}}, "SiO₂": {"cell": "1.45 nm², 101 atoms before the gas, 1×1 k-points and 540 eV", "whole_molecule": {"held_by": "2 bonds between its Hf and the face's O and 2 hydrogen bonds between its Cl and the face's H", "shortest_distances_Å": {"its Hf to the face's O": 2.32, "its Cl to the face's H": 2.36}, "its_most_stretched_bond": "Hf–Cl, by 6%", "bader_charge_of_the_bound_molecule_e": -0.04, "binding_energy_eV": {"r²SCAN+rVV10": -1.32, "rev-vdW-DF2": -1.03, "optB88-vdW": -1.28, "HSE06-D3(BJ)": -1.36, "ωB97M-V": -1.44, "spread": "0.41 eV (31%)"}, "vibrations": "calculated", "desorption": {"log10_prefactor_per_second_at_250_C": 17.4, "log10_rate_constant_per_second": {"r²SCAN+rVV10": [3.0, 5.7, 7.6], "rev-vdW-DF2": [6.4, 8.5, 9.9], "optB88-vdW": [3.5, 6.2, 8.0], "HSE06-D3(BJ)": [2.5, 5.4, 7.3], "ωB97M-V": [1.6, 4.6, 6.7], "spread": [4.8, 3.9, 3.2]}}}, "fastest_reaction_by_r²SCAN+rVV10_at_250_C": {"equation": "O–H* + HfCl₄ → O–HfCl₃* + HCl", "sort": "exchange of its Cl with the face's O–H", "lengths_at_its_top_Å": {"O–H, parting": 1.39, "H–Cl, forming": 1.43, "Hf–O, forming": 2.1}, "reaction_energy_with_the_by_product_in_the_gas_eV": {"r²SCAN+rVV10": -0.56, "rev-vdW-DF2": -0.43, "optB88-vdW": -0.59, "HSE06-D3(BJ)": -0.66, "ωB97M-V": -0.67, "spread": "0.24 eV (43%)"}, "desorption_barrier_of_the_by_product_eV": {"r²SCAN+rVV10": 0.5, "rev-vdW-DF2": 0.4, "optB88-vdW": 0.49, "HSE06-D3(BJ)": 0.43, "ωB97M-V": 0.49, "spread": "0.10 eV (20%)"}, "vibrations": "calculated", "log10_prefactor_per_second_at_250_C": 12.5}}}, "inhibitor_on_the_clean_surfaces": {"W(110)": {"cell": "1.13 nm², 64 atoms before the gas, 3×3 k-points and 540 eV", "doubts": ["Some of these results are doubtful; see the notes after them."], "whole_molecule": {"held_by": "1 bond between its C and the face's W and 3 bonds between its O and the face's W", "shortest_distances_Å": {"its C to the face's W": 2.2, "its O to the face's W": 2.1}, "its_most_stretched_bond": "C–O, by 21%", "bader_charge_of_the_bound_molecule_e": -1.08, "binding_energy_eV": {"r²SCAN+rVV10": -2.26, "rev-vdW-DF2": -1.94, "optB88-vdW": -1.97, "spread": "0.32 eV (14%)"}, "vibrations": "calculated", "desorption": {"log10_prefactor_per_second_at_250_C": 18.9, "log10_rate_constant_per_second": {"r²SCAN+rVV10": [-7.8, -2.7, 0.8], "rev-vdW-DF2": [-3.9, 0.5, 3.4], "optB88-vdW": [-4.4, 0.1, 3.1], "spread": [3.9, 3.2, 2.6]}}}, "fastest_reaction_by_r²SCAN+rVV10_at_250_C": {"equation": "nPrCOOH → C₄H₇O* + O* + H*, in which further bonds part too", "doubts": ["Some of these results are doubtful; see the notes after them."], "sort": "scission of its O–H bond", "lengths_at_its_top_Å": {"O–H, parting": 1.23}, "bader_charge_of_the_gas's_atoms_at_its_end_e": -2.91, "reaction_energy_eV": {"r²SCAN+rVV10": -5.19, "rev-vdW-DF2": -4.59, "optB88-vdW": -4.55, "spread": "0.64 eV (12%)"}, "vibrations": "calculated and estimated", "log10_prefactor_per_second_at_250_C": 13.3, "notes_on_the_results": {"doubts": ["Bonds other than its own changed too, and the energies include that.", "Its reaction energy is that of a lower form of the product, to which no way was calculated."]}}, "other_reactions": [{"equation": "nPrCOOH → C₄H₇O₂* + H*, by C–H scission", "doubts": ["Some of these results are doubtful; see the notes after them."], "r²SCAN+rVV10": {"reaction_energy_eV": -2.42}, "notes_on_the_results": {"doubts": ["Its reaction energy is that of a lower form of the product, to which no way was calculated."]}}], "notes_on_the_results": {"doubts": ["The bound molecule has a bond far longer than in the gas (C–O, by 21%), so it's only loosely called whole."]}}, "SiO₂": {"cell": "1.45 nm², 101 atoms before the gas, 1×1 k-points and 540 eV", "whole_molecule": {"held_by": "2 hydrogen bonds between its O and the face's H and 1 hydrogen bond between its H and the face's O", "shortest_distances_Å": {"its O to the face's H": 1.76, "its H to the face's O": 1.81}, "bader_charge_of_the_bound_molecule_e": 0.03, "binding_energy_eV": {"r²SCAN+rVV10": -1.33, "rev-vdW-DF2": -1.25, "optB88-vdW": -1.48, "HSE06-D3(BJ)": -1.36, "ωB97M-V": -1.31, "spread": "0.23 eV (17%)"}, "vibrations": "calculated", "desorption": {"log10_prefactor_per_second_at_250_C": 18.6, "log10_rate_constant_per_second": {"r²SCAN+rVV10": [3.9, 6.7, 8.6], "rev-vdW-DF2": [4.9, 7.5, 9.3], "optB88-vdW": [2.1, 5.2, 7.4], "HSE06-D3(BJ)": [3.5, 6.4, 8.4], "ωB97M-V": [4.1, 6.9, 8.8], "spread": [2.8, 2.3, 1.9]}}}, "fastest_reaction_by_r²SCAN+rVV10_at_250_C": {"equation": "OH* + nPrCOOH → C₄H₇O₂* + H₂O", "sort": "condensation of its O–H with the face's O–H group", "lengths_at_its_top_Å": {"O–H, parting": 1.15, "Si–O, parting": 1.78, "H–O, forming": 1.24, "Si–O, forming": 1.83}, "reaction_energy_with_the_by_product_in_the_gas_eV": {"r²SCAN+rVV10": -0.08, "rev-vdW-DF2": -0.03, "optB88-vdW": -0.2, "HSE06-D3(BJ)": -0.11, "ωB97M-V": -0.15, "spread": "0.17 eV"}, "the_same_with_the_product_settled_to_a_lower_form_which_the_rates_do_not_use_eV": {"r²SCAN+rVV10": -0.32, "rev-vdW-DF2": -0.32, "optB88-vdW": -0.47, "HSE06-D3(BJ)": -0.39, "ωB97M-V": -0.36, "spread": "0.15 eV (47%)"}, "desorption_barrier_of_the_by_product_eV": {"r²SCAN+rVV10": 0.62, "rev-vdW-DF2": 0.61, "optB88-vdW": 0.65, "HSE06-D3(BJ)": 0.62, "ωB97M-V": 0.54, "spread": "0.11 eV (18%)"}, "vibrations": "calculated", "log10_prefactor_per_second_at_250_C": 12.6}, "other_reactions": [{"equation": "nPrCOOH → C₄H₇O₂* + H*, by O–H scission, opening one of the face's Si–O bonds", "r²SCAN+rVV10": {"reaction_energy_eV": -0.87}, "notes_on_the_results": {"doubts": ["At 250 °C its product mostly falls back."]}}]}}, "inhibitor_layers": {"W(110)": {"form": "a layer of C₄H₇O and O from nPrCOOH, held by C–W and O–W bonds (nPrCOOH → C₄H₇O* + O* + ½ H₂)", "doubts": ["Some of these results are doubtful; see the notes after them."], "molecules_in_the_cell": 6, "molecules_per_nm2": 4.0, "height_Å": 5.9, "bonds_to_the_face_of_its_largest_fragment": {"C–W": {"for_each_molecule": 3.0, "mean_Å": 2.29}, "O–W": {"for_each_molecule": 2.3, "mean_Å": 2.17}}, "share_of_the_face_hidden_from_above": 0.94, "widest_opening_from_above_Å": 1.8, "widest_opening_with_one_missing_Å": 3.6, "energy_of_adding_the_first_eV": {"r²SCAN+rVV10": -4.24, "rev-vdW-DF2": -3.8, "optB88-vdW": -3.81, "spread": "0.44 eV (10%)"}, "loss_by_heat": {"equation": "C₄H₇O* → C₃H₇* + CO*", "doubts": ["An acid's layer on a metal may also decompose by C–O or C–H scission, which wasn't searched, and so may go far sooner than this.", "Some of these results are doubtful; see the notes after them."], "reaction_energy_eV": {"r²SCAN+rVV10": 1.71, "rev-vdW-DF2": 1.65, "optB88-vdW": 1.65, "spread": "0.06 eV (4%)"}, "vibrations": "calculated and estimated", "notes_on_the_results": {"doubts": ["By r²SCAN+rVV10 at 250 °C its product mostly falls back, so its rate of crossing is an upper limit on its decomposing by this path.", "In C₄H₇O* → C₃H₇* + CO* nothing was followed to the gas. Its products lie where the path ended, which may be far above their lowest places. So the molecule may decompose nearly as fast as it crosses that top."]}}, "loss_by_H₂O": {"equation": "C₄H₇O* + H₂O → C₄H₈O + OH*", "doubts": ["Some of these results are doubtful; see the notes after them."], "note": "In r²SCAN+rVV10 its top is crossed far faster than this, and the rate is set by the escape of what leaves.", "reaction_energy_with_the_by_product_adsorbed_eV": {"r²SCAN+rVV10": -1.25, "rev-vdW-DF2": -1.06, "optB88-vdW": -1.11, "spread": "0.19 eV (15%)"}, "reaction_energy_with_the_by_product_in_the_gas_eV": {"r²SCAN+rVV10": 0.81, "rev-vdW-DF2": 0.77, "optB88-vdW": 0.79, "spread": "0.04 eV (5%)"}, "vibrations": "calculated", "log10_rate_per_molecule_per_second": {"r²SCAN+rVV10": [-4.8, -1.0, 0.2], "rev-vdW-DF2": [-2.5, -0.6, 0.5], "optB88-vdW": [-3.0, -0.8, 0.3], "spread": [2.3, 0.4, 0.3]}, "notes_on_the_results": {"doubts": ["The layer is crowded, in that its weakest molecule gains 1.5 eV less than a lone one in r²SCAN+rVV10. Any one molecule's loss can relieve that, so a fast loss may only thin the layer."]}}, "notes_on_the_results": {"doubts": ["A lone molecule's first product reacted further as DFT relaxed it, and the layer is of what it became. In a crowded layer that might not happen."]}}, "SiO₂": {"form": "a layer of C₄H₇O₂ from nPrCOOH, held by O–Si bonds, in place of some of the face's OH (nPrCOOH + OH* → C₄H₇O₂* + H₂O)", "molecules_in_the_cell": 5, "molecules_per_nm2": 3.4, "height_Å": 3.8, "bonds_to_the_face": {"O–Si": {"for_each_molecule": 1.0, "mean_Å": 1.64}}, "hydrogen_bonds": {"the face's O–H to its O": {"for_each_molecule": 0.2, "mean_Å": 1.76}}, "share_of_the_face_hidden_from_above": 0.82, "widest_opening_from_above_Å": 2.8, "widest_opening_with_one_missing_Å": 3.6, "face's_protons_left_in_the_cell": {"O–H": 1}, "energy_of_adding_the_first_eV": {"r²SCAN+rVV10": -0.29, "rev-vdW-DF2": -0.31, "optB88-vdW": -0.46, "HSE06-D3(BJ)": -0.38, "ωB97M-V": -0.34, "spread": "0.17 eV (59%)"}, "loss_by_heat": {"equation": "C₄H₇O₂* + H* → C₃H₈ + CO₂*", "doubts": ["The step C₄H₇O₂* + H* → nPrCOOH uses up a cell's 1 remaining acidic H, so by itself it can take at most 1 of its 5 molecules, and only thins the layer.", "The step C₄H₇O₂* + H* → C₃H₈ + CO₂* uses up a cell's 1 remaining acidic H, so by itself it can take at most 1 of its 5 molecules, and only thins the layer.", "Some of these results are doubtful; see the notes after them."], "reaction_energy_with_the_by_product_in_the_gas_eV": {"r²SCAN+rVV10": 1.91, "rev-vdW-DF2": 1.82, "optB88-vdW": 1.98, "HSE06-D3(BJ)": 1.92, "ωB97M-V": 1.94, "spread": "0.16 eV (8%)"}, "vibrations": "estimated", "notes_on_the_results": {"doubts": ["A stretch of its way has no located saddle, and a higher one may lie there.", "The layer is crowded, in that its weakest molecule gains 0.3 eV less than a lone one in r²SCAN+rVV10. Any one molecule's loss can relieve that, so a fast loss may only thin the layer."]}}, "loss_by_H₂O": {"equation": "C₄H₇O₂* + H₂O → nPrCOOH + OH*", "doubts": ["Some of these results are doubtful; see the notes after them."], "reaction_energy_with_the_by_product_in_the_gas_eV": {"r²SCAN+rVV10": 0.35, "rev-vdW-DF2": 0.31, "optB88-vdW": 0.56, "HSE06-D3(BJ)": 0.37, "ωB97M-V": 0.47, "spread": "0.25 eV (71%)"}, "the_same_with_the_product_settled_to_a_lower_form_which_the_rates_do_not_use_eV": {"r²SCAN+rVV10": 0.15, "rev-vdW-DF2": 0.13, "optB88-vdW": 0.38, "HSE06-D3(BJ)": 0.17, "ωB97M-V": 0.25, "spread": "0.25 eV (167%)"}, "vibrations": "calculated", "log10_rate_per_molecule_per_second": {"r²SCAN+rVV10": [-3.8, -2.8, -2.1], "rev-vdW-DF2": [-4.3, -3.2, -2.5], "optB88-vdW": [-3.9, -2.9, -2.2], "HSE06-D3(BJ)": [-5.5, -4.2, -3.3], "ωB97M-V": [-4.6, -3.5, -2.7], "spread": [1.7, 1.4, 1.2]}, "notes_on_the_results": {"doubts": ["A stretch of its way has no located saddle, and a higher one may lie there.", "The layer is crowded, in that its weakest molecule gains 0.3 eV less than a lone one in r²SCAN+rVV10. Any one molecule's loss can relieve that, so a fast loss may only thin the layer."]}}}}, "precursor_on_a_full_layer": {"W(110)": {"whole_molecule": {"held_by": "bonding of its Hf to an inhibitor's O, bonding of its Cl to the face's W and bonding of its Hf to the face's W", "shortest_distances_Å": {"its Cl to the face's W": 2.62, "its Hf to an inhibitor's O": 2.15}, "height_of_its_Hf_above_the_undisturbed_layer's_highest_heavy_atom_Å": -2.3, "bader_charge_of_the_bound_molecule_e": -0.01, "binding_energy_eV": {"r²SCAN+rVV10": -1.37, "rev-vdW-DF2": -0.91, "optB88-vdW": -1.14, "spread": "0.46 eV (34%)"}, "vibrations": "estimated", "desorption": {"log10_prefactor_per_second_at_250_C": 18.3, "log10_rate_constant_per_second": {"r²SCAN+rVV10": [2.8, 5.7, 7.7], "rev-vdW-DF2": [8.2, 10.1, 11.4], "optB88-vdW": [5.4, 7.9, 9.6], "spread": [5.4, 4.4, 3.7]}}}, "other_reactions": [{"equation": "[C₄H₇O]* + HfCl₄ → Cl* + [C₄H₇O]HfCl₃*, where the inhibitor's group is in square brackets", "r²SCAN+rVV10": {"reaction_energy_eV": -0.81}, "notes_on_the_results": {"doubts": ["At 250 °C its product mostly falls back."]}}]}, "SiO₂": {"cell": "1.45 nm², with 156 atoms in the slab and its layer, 1×1 k-points and a cutoff of 540 eV", "whole_molecule": {"held_by": "bonding of its Hf to an inhibitor's O", "shortest_distances_Å": {"its Hf to an inhibitor's O": 2.19}, "height_of_its_Hf_above_the_undisturbed_layer's_highest_heavy_atom_Å": -1.6, "bader_charge_of_the_bound_molecule_e": -0.08, "binding_energy_eV": {"r²SCAN+rVV10": -1.65, "rev-vdW-DF2": -1.37, "optB88-vdW": -1.67, "HSE06-D3(BJ)": -1.65, "ωB97M-V": -1.79, "spread": "0.42 eV (25%)"}, "vibrations": "estimated", "desorption": {"log10_prefactor_per_second_at_250_C": 18.0, "log10_rate_constant_per_second": {"r²SCAN+rVV10": [-1.8, 2.0, 4.6], "rev-vdW-DF2": [1.6, 4.8, 6.9], "optB88-vdW": [-1.9, 1.9, 4.5], "HSE06-D3(BJ)": [-1.7, 2.1, 4.6], "ωB97M-V": [-3.4, 0.7, 3.5], "spread": [5.0, 4.1, 3.4]}}}}}, "precursor_on_a_layer_with_one_molecule_missing": {"W(110)": {"not_searched": ["No further reaction was searched, since in the learned potential the precursor reacts freely with the face itself."], "whole_molecule": {"held_by": "bonding of its Hf to an inhibitor's O, bonding of its Cl to the face's W and bonding of its Hf to the face's W", "shortest_distances_Å": {"its Cl to the face's W": 2.56, "its Hf to an inhibitor's O": 2.13}, "height_of_its_Hf_above_the_undisturbed_layer's_highest_heavy_atom_Å": -2.2, "bader_charge_of_the_bound_molecule_e": -0.01, "binding_energy_eV": {"r²SCAN+rVV10": -2.08, "rev-vdW-DF2": -1.71, "optB88-vdW": -1.97, "spread": "0.37 eV (18%)"}, "vibrations": "estimated", "desorption": {"log10_prefactor_per_second_at_250_C": 18.3, "log10_rate_constant_per_second": {"r²SCAN+rVV10": [-5.7, -1.1, 2.0], "rev-vdW-DF2": [-1.4, 2.4, 4.9], "optB88-vdW": [-4.4, -0.1, 2.9], "spread": [4.3, 3.5, 2.9]}}}}, "SiO₂": {"cell": "1.45 nm², with 145 atoms in the slab and its layer, 1×1 k-points and a cutoff of 540 eV", "whole_molecule": {"held_by": "bonding of its Hf to an inhibitor's O and hydrogen bonding of its Cl to the face's H", "shortest_distances_Å": {"its Cl to the face's H": 2.31, "its Hf to an inhibitor's O": 2.2}, "height_of_its_Hf_above_the_undisturbed_layer's_highest_heavy_atom_Å": -1.6, "bader_charge_of_the_bound_molecule_e": -0.06, "binding_energy_eV": {"r²SCAN+rVV10": -1.84, "rev-vdW-DF2": -1.53, "optB88-vdW": -1.78, "HSE06-D3(BJ)": -1.74, "ωB97M-V": -1.98, "spread": "0.45 eV (24%)"}, "vibrations": "estimated", "desorption": {"log10_prefactor_per_second_at_250_C": 18.0, "log10_rate_constant_per_second": {"r²SCAN+rVV10": [-4.5, -0.2, 2.7], "rev-vdW-DF2": [-0.9, 2.7, 5.2], "optB88-vdW": [-3.8, 0.3, 3.2], "HSE06-D3(BJ)": [-3.4, 0.7, 3.5], "ωB97M-V": [-6.2, -1.6, 1.6], "spread": [5.3, 4.3, 3.6]}}}, "other_reactions": [{"equation": "[C₄H₇O₂]* + HfCl₄ → Cl* + [C₄H₇O₂]HfCl₃, where the inhibitor's group is in square brackets", "doubts": ["Its way in between the inhibitors wasn't followed all the way from the gas, and may have a higher point.", "Some of these results are doubtful; see the notes after them."], "r²SCAN+rVV10": {"reaction_energy_with_the_by_product_in_the_gas_eV": 0.27}, "notes_on_the_results": {"doubts": ["Its saddle wasn't followed down to the reactants and the products.", "The surface without what leaves was built afresh from the undisturbed layer, which gave a lower form than the search's own. No path to that form was searched.", "Other bonds changed too, or an inhibitor was pushed up, and the energies include that."]}}]}}, "comparison": {"about": "These are calculated steps on ideal slabs, and no forecast of whether or where a film grows, even where the methods agree. A rule that we built on such steps called 22 of 50 published cases of selective deposition rightly (44%), where always saying “no selectivity” gets 25. What follows comes from the same states as the rates above. The precursor's uptake is how often an empty site gains it for at least a second. Where the bound molecule stays that long, every collision is assumed to count, less any that a calculated saddle before that state turns back. Otherwise it's the collisions times the chance of its likeliest reaction that leaves its central atom there. It has a range where a product can fall back or carry that atom off, or where the whole molecule, if it ignored its neighbours, would fill most sites but leaves within a second, as the further step that uses that state up takes a second or no time. Where r²SCAN+rVV10 has a by-product leave within that second, its calculated exit is the further step, and gives no range. By our own criterion the inhibitor stays where a lone molecule takes the layer's form within 100 s at 100 Pa, and then can't return to the gas within a second. A form that loses an H to a metal, or an acidic one to a bare metallic nitride's N or a metal's adsorbed O (whose hop to the metal is assumed), stays instead unless it's over 0.2 eV uphill in free energy, with that H adsorbed or gone as H₂ at 0.1 Pa, and always where we lack the H's energy. The layer is then taken to be complete, unless heat removes one of its molecules, or takes one over the top of a scission on a metal (other than a β hydrogen's), within a second, which may only thin it, and the precursor then has no rate. Nor has it where a form that wouldn't last crosses such a top, or loses one of two fragments other than H, sooner than it returns to the gas. Otherwise, where no form stays the surface is taken to be clean, though a few molecules may still break there, and where only another form does, whose layer wasn't calculated, the precursor has no rate. A layer is full by our own cut-off on what a further molecule gains, and a missing molecule's site is as it was before the inhibitor came. Further bonds, cross-links and reactions of a molecule's leftover ligands are left out, and only a few sorts of loss were searched. A form that has given off a by-product is assumed not to return, though on a hydroxylated oxide it might, by taking a neighbouring OH's proton.", "the_inhibitor's_fate": {"W(110)": {"note": "These leave out a possible way of decomposing, which wasn't searched.", "r²SCAN+rVV10": ["stays as fragments", "stays as fragments", "stays as fragments"], "rev-vdW-DF2": ["stays as fragments", "stays as fragments", "stays as fragments"], "optB88-vdW": ["stays as fragments", "stays as fragments", "stays as fragments"]}, "SiO₂": {"r²SCAN+rVV10": ["stays", "stays unless it decomposes", "stays unless it decomposes"], "rev-vdW-DF2": ["stays unless it decomposes", "stays unless it decomposes", "stays unless it decomposes"], "optB88-vdW": ["stays", "stays unless it decomposes", "stays unless it decomposes"], "HSE06-D3(BJ)": ["stays", "stays unless it decomposes", "stays unless it decomposes"], "ωB97M-V": ["stays", "stays unless it decomposes", "stays unless it decomposes"]}}, "log10_of_the_precursor's_uptake_on_W(110)_over_that_on_SiO₂": {"without the inhibitor": {"r²SCAN+rVV10": [0.0, 0.0, 0.0], "rev-vdW-DF2": [0.1, 0.4, 1.0], "optB88-vdW": [0.0, 0.0, 0.1], "spread": [0.1, 0.4, 1.0]}}, "at_250_C": {"the inhibitor": "By r²SCAN+rVV10, on W(110) the inhibitor stays as fragments, and on SiO₂ it stays unless it decomposes. On W(110) H₂O removes a better-held molecule of the layer in about 10^1 s (C₄H₇O* + H₂O → C₄H₈O + OH*, +0.8 eV), which may only thin it, as it's crowded. What that leaves can differ from the calculated gap. On W(110) the layer is of what a lone molecule went on to become (nPrCOOH → C₄H₇O* + O* + ½ H₂) after scission of its O–H bond, which might not happen in a crowd. On W(110) one more molecule would still lower the free energy, by about 1.3 eV, so a real layer is probably denser, and may block better. On W(110) the layer may decompose far sooner than calculated, by a scission that wasn't searched. On SiO₂ H₂O removes a better-held molecule of the layer in very roughly 10^3 s (C₄H₇O₂* + H₂O → nPrCOOH + OH*, +0.4 eV). What that leaves can differ from the calculated gap. On SiO₂ no path was found for a loss by heat (C₄H₇O₂* + H* → nPrCOOH), but its energy is only +1.6 eV, so heat may thin the layer.", "without the inhibitor": "By r²SCAN+rVV10, on W(110) the precursor binds by 3.1 eV and stays, and is assumed to be taken up at every collision, which is an upper limit, as any barrier on its way in is left out. On SiO₂ the precursor is taken up by reacting (O–H* + HfCl₄ → O–HfCl₃* + HCl), at about 10^4 s⁻¹. Its calculated uptake is within tenfold on the two by all 3 methods. It's over 1 s⁻¹ on both by all 3 methods."}}}